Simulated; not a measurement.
{"formula": "Zn6InGa2", "space_group": "P4/mmm", "property": "plasma frequency and Fermi velocity", "method": {"name": "r²SCAN", "program": "The DFT code and BoltzTraP2 26.3.1", "known_error": "In our tests on 28 metals, its plasma frequencies missed the measured ones by 13% in the median and were mostly too high, most of all in the magnets Fe and FeSn, at 1.7 and 2.6 times the measured."}, "notes": ["BoltzTraP2 interpolated the bands from 845 irreducible k-points. The sums over the Fermi surface are at 300 K, without spin–orbit coupling. The plasma frequency is Drude's, unscreened. All electrons are taken to have one mean free path λ, which isn't calculated. Correlations that make electrons heavier are left out."], "structure": {"cell": {"a": 3.959, "c": 9.639}, "sites": [["Zn", "1a", 0, 0, 0], ["Zn", "1c", 0.5, 0.5, 0], ["Zn", "4i", 0, 0.5, 0.1899], ["In", "1b", 0, 0, 0.5], ["Ga", "2h", 0.5, 0.5, 0.3665]], "relaxed_in": "r²SCAN", "starting_structure": "a calculated one from the Alexandria database"}, "values": {"plasma_frequency_eV": 8.44, "rms_fermi_velocity_1e5_m_per_s": 12.6, "resistivity_times_mean_free_path_1e-16_ohm_m2": 9.08, "lowest_plasma_frequency_eV": 8.03, "highest_plasma_frequency_eV": 8.64, "resistivity_times_mean_free_path_along_best_axis_1e-16_ohm_m2": 8.8, "resistivity_times_mean_free_path_along_worst_axis_1e-16_ohm_m2": 9.71}, "ground_state": {"method": "r²SCAN", "program": "dft", "energy_above_hull_meV_per_atom": 60, "magnetic_order": "none"}, "notes_on_the_results": {"notes": ["The plasma frequency is 8.64 eV in the ab plane and 8.03 along c, with a root mean square of 8.44. On their own k-mesh, these sums have 0.29 states per eV and atom at the Fermi level.", "The resistivity times λ is 8.80 × 10⁻¹⁶ Ω m² in the ab plane and 9.71 along c, with a harmonic mean of 9.08."]}, "run_times": {"this_property": ["r²SCAN single point with band energies, 2 runs (9 atoms, 294 k-points): 13 s (bands at 60 k-points) and 16 s (bands at 140 k-points) on 4 vCPUs (AMD EPYC).", "r²SCAN single point with band energies, 5 runs (9 atoms, 294 k-points): from 9 s (bands at 355 k-points) to 22 s (bands at 845 k-points) on 16 vCPUs (AMD EPYC), summing to 64 s.", "BoltzTraP2, band interpolation and Boltzmann transport, 4 runs (9 atoms, 8 bands): from 15 s (60 irreducible k-points) to 19 s (355 irreducible k-points) on 4 vCPUs (AMD EPYC), summing to 71 s.", "Together these used 24 vCPU-minutes."]}}